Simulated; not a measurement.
{"formula": "LaTiNbO6", "space_group": "Pna2_1", "property": "band gap under pressure", "method": {"name": "r²SCAN, from cells of slightly less and more volume with the shape and atoms relaxed, at 0 K", "program": "dft", "known_error": "In our tests of r²SCAN on nine mostly stiff crystals without moments, the gap's dE/d ln V was on average 1.0 eV from the measured one and its dE/dP 7 meV per GPa, though a soft crystal's error per GPa can be many times that."}, "notes": ["The remaining notes are on the crystal's structure and ground state.", "In a wide-gap oxide of Ti, V, Nb, Ta, Mo or W, the gap in r²SCAN is typically 0 to 15% below the measured edge of absorption, by our tests."], "caution": "Some of these results are doubtful; see the notes after them.", "values": {"gap_slope_with_pressure_meV_per_GPa": null, "gap_slope_with_log_volume_eV": null, "least_direct_gap_slope_with_log_volume_eV": null, "hydrostatic_bulk_modulus_GPa": null}, "structure": {"cell": {"a": 10.986, "b": 5.453, "c": 7.567}, "sites": [["La", "4a", 0.0407, 0.0421, 0], ["Ti", "4a", 0.141, 0.5328, 0.2619], ["Nb", "4a", 0.1476, 0.5346, 0.7484], ["O", "4a", 0.0267, 0.2734, 0.7136], ["O", "4a", 0.0275, 0.2716, 0.2847], ["O", "4a", 0.1244, 0.6482, 0.4966], ["O", "4a", 0.1442, 0.4599, -0.0014], ["O", "4a", 0.2091, 0.8662, 0.194], ["O", "4a", 0.212, 0.8715, 0.8015]], "relaxed_in": "r²SCAN", "starting_structure": "a calculated one from the Materials Project"}, "ground_state": {"method": "r²SCAN", "program": "dft", "energy_above_hull_meV_per_atom": 0, "band_gap_eV": 3.37, "magnetic_order": "none"}, "notes_on_the_results": {"notes": ["Under pressure the cell's shape doesn't follow smoothly, so the numbers that follow may be far off, and don't count as results. With 2% less and more volume (steps of 0.02 in ln V), and the shape and atoms relaxed, the pressure changes by +3.47 and −2.98 GPa, which is a bulk modulus of 161 GPa. Each 1% of volume changes a by 0.40%, b by 0.23% and c by 0.37%. The r²SCAN gap changes by −1 meV when squeezed and by +31 meV when stretched. Those make no single slope. The squeezed side alone gives a dE/d ln V of 0.03 eV and the stretched side 1.55, and neither counts as a result. The least direct gap changes by +1 meV when squeezed and by +29 meV when stretched. Those make no single slope. The squeezed side alone gives a dE/d ln V of −0.07 eV and the stretched side 1.47, and neither counts as a result.", "Its elastic constants didn't settle whether the structure is mechanically stable, and these results are for it with its symmetry kept."]}, "run_times": {"this_property": ["r²SCAN relaxation in a fixed cell, 8 runs (36 atoms, 96 k-points): from 69 s (2 steps) to 3.0 min (7 steps) on 16 vCPUs (Intel Xeon), summing to 19 min.", "r²SCAN single point with band energies, 3 runs (36 atoms, 24 k-points): from 27 s (bands at 54 k-points) to 34 s (bands at 30 k-points) on 16 vCPUs (Intel Xeon), summing to 93 s.", "Together these used 5.4 vCPU-hours."]}}